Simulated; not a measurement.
{"material": "amorphous Fe₆₄B₂₇Hf₉", "nominal_atomic_percent": {"B": 27.0, "Fe": 64.0, "Hf": 9.0}, "how_its_cells_were_made": "The learned potential PET-OMat-S 1.0 cooled 4 melts of about 100 atoms (starting temperature 3000 to 3900 K) at 83 to 110 K/ps, with its pressure corrected to DFT's, to 45% of their starting temperature, and then to 300 K in a few ps. VASP, in r²SCAN at one k-point, with collinear spin from a ferromagnetic start, then relaxed each glass's atoms and volume at 0 K. So fast a quench leaves more disorder than a real glass has, and the composition may really crystallise or unmix.", "cell": "Number 2 of 4. One cell's values scatter about the glass's.", "atoms_in_the_cell": {"B": 28, "Fe": 66, "Hf": 9}, "structure": {"method": "A learned potential's quench, relaxed in r²SCAN by VASP.", "cubic_cell_side_angstrom": 10.364, "positions_angstrom": {"B": [[2.35, 8.75, 6.0], [9.72, 7.69, 0.21], [1.33, 1.3, 4.27], [6.73, 6.13, 7.4], [5.74, 7.73, 7.32], [5.91, 4.01, 3.28], [2.34, 4.05, 5.94], [4.11, 3.08, 8.59], [1.24, 9.48, 9.94], [7.81, 5.9, 4.64], [5.55, 2.73, 9.65], [4.97, 9.82, 4.58], [2.06, 6.63, 7.76], [7.74, 4.11, 7.15], [7.79, 9.62, 6.28], [0.4, 1.18, 1.39], [8.42, 0.24, 10.15], [1.62, 10.22, 1.07], [6.29, 7.43, 1.41], [3.82, 10.11, 8.06], [9.71, 3.55, 9.45], [7.96, 2.62, 2.09], [6.54, 4.39, 10.09], [1.03, 6.63, 2.91], [2.79, 3.25, 1.05], [9.41, 6.91, 8.88], [2.03, 3.55, 2.6], [5.06, 3.06, 4.41]], "Fe": [[9.15, 9.02, 4.54], [2.96, 10.26, 4.44], [8.05, 6.45, 0.6], [9.29, 1.16, 4.84], [8.45, 4.12, 0.72], [3.91, 4.91, 4.79], [5.49, 9.34, 8.91], [3.1, 6.76, 3.31], [9.03, 1.91, 0.61], [2.21, 1.52, 2.24], [4.01, 4.24, 2.5], [1.01, 7.57, 9.17], [7.62, 2.68, 9.06], [3.17, 9.33, 2.2], [6.23, 2.98, 1.28], [7.14, 2.31, 3.84], [3.61, 7.96, 7.59], [6.43, 0.87, 0.06], [7.85, 4.63, 3.05], [7.63, 8.75, 0.22], [5.31, 9.24, 0.87], [1.33, 8.19, 4.19], [9.5, 0.16, 6.99], [0.66, 2.74, 5.66], [9.64, 9.15, 8.95], [2.74, 6.16, 9.7], [5.37, 8.51, 3.09], [4.12, 8.02, 5.16], [9.9, 5.57, 2.06], [0.94, 10.22, 5.67], [0.72, 3.22, 0.8], [1.41, 4.88, 4.13], [9.93, 9.79, 0.83], [2.04, 5.31, 1.5], [4.15, 6.94, 1.32], [5.7, 9.65, 6.57], [8.12, 0.4, 2.34], [6.95, 10.14, 4.41], [9.8, 6.41, 4.38], [2.16, 3.65, 9.41], [4.95, 6.09, 6.45], [8.2, 5.19, 8.84], [8.59, 6.0, 6.58], [4.83, 1.25, 5.37], [4.51, 3.3, 6.41], [2.85, 2.68, 4.37], [3.26, 8.64, 9.94], [6.07, 5.36, 1.55], [7.72, 8.02, 7.9], [9.39, 2.73, 7.37], [5.22, 1.37, 8.04], [7.65, 7.3, 3.03], [1.81, 9.69, 7.94], [2.31, 6.43, 5.79], [6.49, 4.51, 5.45], [1.48, 7.88, 1.22], [3.34, 4.91, 7.68], [5.68, 6.19, 3.78], [8.91, 3.99, 5.28], [7.0, 7.64, 5.52], [0.11, 5.49, 10.14], [7.53, 0.05, 8.31], [4.32, 4.33, 10.36], [5.9, 4.21, 8.09], [9.72, 8.05, 2.35], [0.51, 10.22, 3.07]], "Hf": [[4.94, 1.11, 2.69], [0.31, 1.27, 9.16], [3.52, 1.12, 10.17], [10.08, 2.86, 3.09], [7.13, 1.89, 6.38], [2.6, 1.75, 7.11], [0.09, 7.85, 6.71], [5.56, 6.68, 9.47], [0.49, 4.85, 7.49]]}}, "density": {"method": "The volume that VASP's r²SCAN gave after the learned potential's quench.", "known_error": "Against 31 measured amorphous metals it was 3% high on average, and its root-mean-square error in a change was 9%.", "g_per_cm3": 8.35}}